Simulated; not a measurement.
{"formula": "Na5Tb4Si4O16F", "space_group": "I-4", "property": "elastic stiffness", "method": {"name": "r²SCAN, from the stresses under strains of about 1% with the atoms relaxed, at 0 K", "program": "our DFT code", "known_error": "In our tests of r²SCAN on semiconductors and insulators without moments, the bulk modulus was typically 6% from the measured one (167 crystals), and the shear modulus 4%, mostly too high (57)."}, "notes": ["The constants are the independent ones, in Voigt's notation, with x along a and y in the plane of a and b.", "The first three moduli are a polycrystal's, as Hill's means of Reuss's and Voigt's bounds, and they give the sound speeds and the Debye temperature. The hydrostatic bulk modulus is a single crystal's, in the limit of zero pressure. The minimum conductivity is Cahill's estimate of what vibrations alone would carry in the same solid fully disordered, at high temperature, and isn't the crystal's.", "An elastically stable crystal can still have unstable vibrations.", "With 4f held in the core, any softening from those electrons' order or their response to a strain is left out. In our tests on 19 such crystals of trivalent lanthanides, eight of them elements, the bulk modulus was typically 4% from the measured one.", "The remaining notes are on the crystal's structure and ground state.", "Tb is calculated as trivalent, with its 4f electrons held in the core, so their moment and levels are left out. Its PAW file is pslibrary's, regenerated with an added f projector that was set by agreement with VASP.", "Tb's filled 4f level can really lie above the anions' bands, and narrow the gap greatly.", "The gap in r²SCAN is usually too narrow, unless a real 4f level lies inside it."], "values": {"bulk_modulus_GPa": 117, "shear_modulus_GPa": 54.1, "young_modulus_GPa": 141, "poisson_ratio": 0.3, "elastically_stable": true, "elastic_constants_GPa": {"C11": 182, "C12": 86.2, "C13": 76.1, "C33": 215, "C44": 55.6, "C66": 48.5, "C16": -5.9}, "density_g_per_cm3": 5.2, "hydrostatic_bulk_modulus_GPa": 117, "bulk_modulus_bounds_GPa": [117, 117], "shear_modulus_bounds_GPa": [53.6, 54.7], "universal_anisotropy_index": 0.11, "bulk_over_shear_modulus": 2.17, "young_moduli_along_x_y_z_GPa": [131, 131, 172], "linear_compressibilities_along_x_y_z_per_TPa": [3.02, 3.02, 2.51], "longitudinal_sound_speed_km_per_s": 6.03, "transverse_sound_speed_km_per_s": 3.23, "mean_sound_speed_km_per_s": 3.6, "debye_temperature_K": 467, "minimum_lattice_thermal_conductivity_W_per_m_K": 1.3}, "structure": {"cell": {"a": 11.59, "c": 5.411}, "sites": [["Na", "2a", 0, 0, 0], ["Na", "8g", 0.0891, 0.3945, 0.4889], ["Tb", "8g", 0.1157, 0.8177, 0.4761], ["Si", "8g", 0.1036, 0.2471, 0.9891], ["O", "8g", 0.0339, 0.208, 0.7416], ["O", "8g", 0.0486, 0.1853, 0.2313], ["O", "8g", 0.1092, 0.3869, 0.0191], ["O", "8g", 0.2032, 0.7644, 0.0657], ["F", "2b", 0, 0, 0.5]], "relaxed_in": "r²SCAN", "starting_structure": "a calculated one from the Materials Project"}, "ground_state": {"method": "r²SCAN", "program": "our DFT code", "energy_above_hull_meV_per_atom": 0, "magnetic_order_without_4f_moments": "none"}, "run_times": {"this_property": ["Our DFT code, r²SCAN relaxation in a fixed cell for the elastic constants, 5 runs (30 atoms, 48 k-points): from 14 s (2 steps) to 47 s (5 steps) on 16 vCPUs (AMD EPYC), summing to 2.9 min."]}}